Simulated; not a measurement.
{"formula": "SrBiTaO6", "space_group": "P-31c", "property": "band gap under pressure", "method": {"name": "r²SCAN, from cells of slightly less and more volume with the shape and atoms relaxed, at 0 K", "program": "dft", "known_error": "In our tests of r²SCAN on nine mostly stiff crystals without moments, the gap's dE/d ln V was on average 1.0 eV from the measured one and its dE/dP 7 meV per GPa, though a soft crystal's error per GPa can be many times that."}, "notes": ["The slopes leave out spin–orbit coupling, which can change them.", "The remaining notes are on the crystal's structure and ground state.", "The gap in r²SCAN is typically 20 to 30% too narrow, by our tests."], "values": {"gap_slope_with_pressure_meV_per_GPa": 28.9, "gap_slope_with_log_volume_eV": -2.24, "least_direct_gap_slope_with_log_volume_eV": -2.7, "hydrostatic_bulk_modulus_GPa": 77.7}, "structure": {"cell": {"a": 5.475, "c": 10.594}, "sites": [["Sr", "2b", 0, 0, 0], ["Bi", "2c", "1/3", "2/3", 0.25], ["Ta", "2d", "2/3", "1/3", 0.25], ["O", "12i", 0.0145, 0.386, 0.6438]], "relaxed_in": "r²SCAN", "starting_structure": "a calculated one from the Alexandria database"}, "ground_state": {"method": "r²SCAN", "program": "dft", "energy_above_hull_meV_per_atom": 80, "band_gap_eV": 2.15, "band_gap_with_spin_orbit_eV": 2.18, "magnetic_order": "none"}, "notes_on_the_results": {"notes": ["With 2% less and more volume (steps of 0.02 in ln V), and the shape and atoms relaxed, the pressure changes by +1.63 and −1.48 GPa, which is a bulk modulus of 77.7 GPa. Each 1% of volume changes a by 0.13% and c by 0.74%.", "The r²SCAN gap changes by +45 meV when squeezed and by −45 meV when stretched, so dE/d ln V is −2.24 eV and dE/dP is 28.9 meV per GPa.", "The least direct gap changes by +54 meV when squeezed and by −54 meV when stretched, so its dE/d ln V is −2.70 eV and its dE/dP is 34.8 meV per GPa."]}, "run_times": {"this_property": ["r²SCAN relaxation in a fixed cell, 5 runs (18 atoms, 196 k-points): from 9 s (1 step) to 14 s (4 steps) on 16 vCPUs (AMD EPYC), summing to 56 s.", "r²SCAN single point with band energies, 3 runs (18 atoms, 48 k-points, bands at 32 k-points): 21 to 23 s each on 4 vCPUs (AMD EPYC), summing to 67 s.", "Together these used 19 vCPU-minutes."]}}